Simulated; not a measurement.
{"formula": "HfZr3Sn2N2", "space_group": "P3m1", "property": "electric field gradients and quadrupole couplings", "method": {"name": "r²SCAN", "program": "dft", "known_error": "In our tests on 74 crystals, 83 quadrupole couplings of various elements lay typically 10% from the measured ones, and within 25% four times in five, though small ones can be far off."}, "notes": ["The gradients are for atoms at rest. Vzz is the tensor's principal value of largest size. A coupling is the size of eQVzz/h, for the isotope's tabulated quadrupole moment Q (Stone, IAEA, INDC(NDS)-0833, 2021). A site's number counts its element's sites in the structure's order.", "Spin–orbit coupling is left out, which can move the gradients at and beside Hf and Sn. In our tests it moved some heavy elements' by next to nothing, and Bi's in Bi₂Se₃ by over half."], "caution": "Some of these results are doubtful; see the notes after them.", "values": {"sites": {"Hf": {"Vzz_1e21_V_per_m2": 6.58, "asymmetry": 0.0, "isotope": "177Hf", "quadrupole_coupling_size_MHz": 536, "highest_NQR_line_MHz": 115}, "Zr1": {"Vzz_1e21_V_per_m2": 2.3, "asymmetry": 0.0, "isotope": "91Zr", "quadrupole_coupling_size_MHz": 9.78, "highest_NQR_line_MHz": 2.93}, "Zr2": {"Vzz_1e21_V_per_m2": 2.35, "asymmetry": 0.0, "isotope": "91Zr", "quadrupole_coupling_size_MHz": 9.99, "highest_NQR_line_MHz": 3.0}, "Zr3": {"Vzz_1e21_V_per_m2": 2.08, "asymmetry": 0.0, "isotope": "91Zr", "quadrupole_coupling_size_MHz": 8.84, "highest_NQR_line_MHz": 2.65}, "Sn1": {"Vzz_1e21_V_per_m2": -27.2, "asymmetry": 0.0}, "Sn2": {"Vzz_1e21_V_per_m2": -25.5, "asymmetry": 0.0}, "N1": {"Vzz_1e21_V_per_m2": 0.01}, "N2": {"Vzz_1e21_V_per_m2": -0.17, "asymmetry": 0.0, "Vzz_axis": "along c", "isotope": "14N", "quadrupole_coupling_size_MHz": 0.086, "highest_NQR_line_MHz": 0.065}}}, "structure": {"cell": {"a": 3.293, "c": 14.593}, "sites": [["Hf", "1a", 0, 0, 0], ["Zr", "1a", 0, 0, 0.3268], ["Zr", "1b", "1/3", "2/3", 0.4992], ["Zr", "1b", "1/3", "2/3", 0.8291], ["Sn", "1a", 0, 0, 0.6643], ["Sn", "1b", "1/3", "2/3", 0.1622], ["N", "1c", "2/3", "1/3", 0.4131], ["N", "1c", "2/3", "1/3", 0.9195]], "relaxed_in": "r²SCAN", "starting_structure": "a calculated one from the Open Quantum Materials Database"}, "ground_state": {"method": "r²SCAN", "program": "dft", "energy_above_hull_meV_per_atom": 92, "magnetic_order": "none"}, "notes_on_the_results": {"notes": ["By Löwdin's projections, N1's p orbital along the axis of Vzz holds 1.39 electrons, and the two across it 1.38 each on average; N2's p orbital along the axis of Vzz holds 1.39 electrons, and the two across it 1.38 each on average. These counts move charge from anions to cations, so they compare only between sites with like neighbours, and to about 0.03 electron. In our tests an imbalance of under 0.2 electron followed the gradient poorly.", "At Hf, Zr1, Zr2, Zr3, Sn1 and Sn2, a coarser mesh of k-points may change the gradient by up to a quarter, or by 0.04 × 10²¹ V/m² where it is small.", "At N1 the asymmetry comes out as 0.00, with Vzz along c, and 14N's coupling and highest NQR line as 0.0028 and 0.0021 MHz. Only Vzz is given as a value, and it shows only that the gradient is near zero, since in a metal so small a one may be mostly the k-mesh's noise."]}, "run_times": {"this_property": ["r²SCAN single point with electric field gradients, 2 runs (8 atoms): 13 s (1,805 k-points) and 25 s (3,750 k-points) on 16 vCPUs.", "r²SCAN single point (8 atoms, 900 k-points): 32 s on 4 vCPUs (AMD EPYC).", "Together these used 12 vCPU-minutes."]}}